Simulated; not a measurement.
{"formula": "Na2Mo3Te3O16", "space_group": "C2", "property": "piezoelectric response", "method": {"name": "r²SCAN, from the Berry phases and stresses of strained cells, the Born charges and the vibrations at Γ, at 0 K", "program": "dft", "known_error": "In our tests of r²SCAN on three crystals like wurtzite, d₃₃ was 2 to 20% from the measured one, and a soft crystal's coefficients, or those whose electrons' and atoms' parts largely cancel, can be much further off."}, "notes": ["The coefficients are the independent ones of one domain, in Voigt's notation, with x along a and y in the plane of a and b. e is for a held strain, and d for a free crystal. Both change sign in the inverted crystal.", "The values leave out spin–orbit coupling.", "The remaining notes are on the crystal's structure and ground state.", "The gap in r²SCAN is typically 20 to 30% too narrow, by our tests."], "caution": "Some of these results are doubtful; see the notes after them.", "values": {"largest_longitudinal_e_C_per_m2": null, "largest_longitudinal_d_pC_per_N": null, "largest_shear_d_pC_per_N": null, "size_of_hydrostatic_d_pC_per_N": null, "largest_longitudinal_g_mV_m_per_N": null, "largest_thickness_coupling_k2_percent": null, "largest_shear_thickness_coupling_k2_percent": null, "largest_clamped_film_e31f_C_per_m2": null, "largest_harvesting_figure_GPa": null, "e_C_per_m2": null, "d_pC_per_N": null}, "structure": {"cell": {"a": 10.382, "b": 11.29, "c": 7.301, "beta": 127.9}, "sites": [["Na", "2a", 0, 0, 0], ["Na", "2b", 0, 0.3991, 0.5], ["Mo", "2a", 0, 0.4961, 0], ["Mo", "4c", 0.227, 0.6572, 0.4795], ["Te", "2b", 0, 0.9078, 0.5], ["Te", "4c", 0.2194, 0.7454, 1.0005], ["O", "4c", 0.0274, 0.6504, 0.8388], ["O", "4c", 0.0529, 0.4028, 0.8673], ["O", "4c", 0.0629, 0.1595, 0.3244], ["O", "4c", 0.0977, 0.8863, 0.8427], ["O", "4c", 0.1622, 0.794, 0.5693], ["O", "4c", 0.1871, 0.5541, 0.6126], ["O", "4c", 0.2153, 0.5432, 0.2643], ["O", "4c", 0.2416, 0.7848, 0.2656]], "relaxed_in": "r²SCAN", "starting_structure": "a measured one from the Crystallography Open Database"}, "ground_state": {"method": "r²SCAN", "program": "dft", "energy_above_hull_meV_per_atom": 9, "magnetic_order": "none"}, "notes_on_the_results": {"notes": ["The numbers that follow are only as calculated, and are too unsure to count as results. A small error in the forces would change the coefficients e by more than a quarter, mostly through the vibration at 15 cm⁻¹. That vibration's kinetic energy is 80% Na and 11% O.", "Piezoelectric stress coefficients, with x along a and y in the plane of a and b: e₁₄ = 0.29, e₁₆ = −0.74, e₂₁ = −0.96, e₂₂ = −0.90, e₂₃ = −0.98, e₂₅ = 0.02, e₃₄ = 1.22 and e₃₆ = −0.31 C/m². Strain coefficients, for a free crystal, as calculated but too unsure to count: d₁₄ = 23.4, d₁₆ = −32.2, d₂₁ = −8.9, d₂₂ = −8.2, d₂₃ = −9.8, d₂₅ = −1.8, d₃₄ = 71.1 and d₃₆ = −24.5 pC/N.", "Elastic constants, with the atoms free and no field: C₁₁ = 55.2, C₁₂ = 25.1, C₁₃ = 27.7, C₂₂ = 60.2, C₂₃ = 18.0, C₃₃ = 60.0, C₄₄ = 18.8, C₅₅ = 27.6, C₆₆ = 26.4, C₁₅ = −6.2, C₂₅ = 2.1, C₃₅ = −3.1 and C₄₆ = 4.8 GPa.", "The longitudinal e is largest in size along (x, y, z) = (0.71, 0.71, 0.00), at −1.18 C/m². Of that, −0.02 comes from the electrons with the atoms held, and −1.16 from the atoms' shifts.", "A plate's most nearly longitudinal thickness vibration has a coupling k² of up to 14.9%, with the plate's normal along (x, y, z) = (−0.57, 0.82, 0.12). Along it, the stiffness against stretching is 66 GPa. A shear thickness vibration's k² is up to 12.0%, with the normal along (x, y, z) = (−0.98, 0.00, 0.18). Its motion is along (x, y, z) = (0.00, 1.00, 0.00), with an e of 0.67 C/m² in size and a stiffness at zero field of 24.5 GPa.", "A clamped film's transverse coefficient e₃₁,f is too unsure to count as a result, since a small error in the forces would change it by more than a quarter.", "The strain coefficients d are too unsure to count one by one, since together they would change by more than a quarter with C₁₁, C₂₂, … C₆₆ each 1 GPa stiffer and the vibrations stiffer by their likely error. Most of that change comes from the vibrations, the lowest of which is at 15 cm⁻¹. So stiffened, the largest longitudinal d would be 15.5 pC/N and the largest shear coefficient would be 25.8 pC/N. A plate's largest voltage coefficient g is less sensitive, and is 117 mV m/N in size, with the field along (x, y, z) = (−0.70, −0.70, 0.14). The hydrostatic coefficient, which is the polarisation that an equal pressure on all sides gives, is less sensitive, and is 26.9 pC/N in size. For a field along the polar axis, in whichever sense gives the larger result, the least of the three principal strain coefficients is 8.2 pC/N, so the crystal swells in every direction.", "Those oversensitive figures came out as follows: e₃₁,f 1.84 C/m², e₃₁,f²/ε 6.1 GPa, the largest longitudinal d 22.2 pC/N and the largest shear coefficient 75.6 pC/N.", "The lowest vibration at Γ, at 15 cm⁻¹, is too near zero to tell whether the crystal would distort."]}, "run_times": {"this_property": ["r²SCAN DFPT Γ-point phonons, permittivity and Born charges with their ground state (24 atoms, 48 k-points, further k-points of its own for the field's response): 3.7 min on 16 vCPUs (Intel Xeon).", "r²SCAN single point with Berry-phase polarisation, 5 runs (24 atoms, 4×4×4 k-mesh): 51 to 65 s each on 4 vCPUs (Intel Xeon), summing to 4.6 min.", "r²SCAN single point with Berry-phase polarisation, 4 runs (24 atoms, 4×4×4 k-mesh): 23 to 28 s each on 16 vCPUs (Intel Xeon), summing to 98 s.", "Together these used 1.7 vCPU-hours."]}}